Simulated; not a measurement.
{"formula": "RbMnBr3", "space_group": "P6_3/mmc", "property": "phonon spectrum", "method": {"name": "harmonic phonons by finite displacements in r²SCAN+U+rVV10", "program": "Our DFT code for the forces and phonopy 4.13 for the interpolation, with our own scripts for the force constants and sums", "known_error": "In our tests of r²SCAN, 11 of 136 crystals with a measured structure had an imaginary mode, and in 7 crystals whose lowest mode was at 20i to 73i cm⁻¹, VASP's lay within 9 cm⁻¹ of it."}, "notes": ["The force constants are from frozen waves at 6 distinct wavevectors, on a superlattice that is at least 12 Å across.", "Its magnetic state has less symmetry than its space group, as has any distortion that comes with it, which can split modes, and where it makes two kinds of one named point, the softer is listed.", "The LO–TO splitting is from Born charges and ε∞ found by perturbation theory in our DFT code with PBEsol+U, on the crystal as relaxed in PBEsol+U, with a U of 3.9 eV on Mn, so the longitudinal modes and the highest frequency are less sure than the rest.", "The zone's boundary is listed only where a wave doubles the cell.", "The dispersion's lines are in the reciprocal axes of the conventional cell, and run from Γ up to the wave that doubles the primitive cell. A point with * is interpolated, which is least sure for the lowest branches, and can make a real mode imaginary. At ζ = 0 the longitudinal modes have their shift for that direction. A mode with * that lies below the lowest calculated one may be the interpolation's own error. The moments make some equivalent directions unlike. Each line is only one of those, and its indices don't say which.", "A negative frequency is an imaginary one.", "The remaining notes are on the crystal's structure and ground state.", "In our tests on five chlorides and bromides, the gap in r²SCAN with a U was up to 1.5 eV too narrow.", "r²SCAN+U+rVV10 can choose the wrong magnetic order, or give one to a crystal that really has none."], "caution": "Some of these results are doubtful; see the notes after them.", "values": {"has_imaginary_modes": true, "most_imaginary_frequency_cm-1": -13, "most_imaginary_at": "M", "highest_frequency_cm-1": 230, "optical_frequencies_at_gamma_cm-1": [14, 35, 37, 48, 48, 53, 53, 59, 73, 73, 77, 77, 79, 79, 99, 99, 118, 118, 129, 136, 139, 139, 141, 169, 193, 194, 230], "frequencies_at_zone_boundary_cm-1": {"M": [-13, 30, 33, 34, 35, 49, 50, 53, 59, 67, 73, 73, 77, 77, 78, 80, 88, 91, 100, 114, 121, 135, 136, 139, 140, 141, 161, 194, 214, 224], "A": [29, 29, 29, 29, 40, 40, 44, 44, 53, 53, 53, 53, 85, 85, 90, 90, 90, 90, 102, 102, 102, 102, 157, 157, 168, 168, 169, 169, 215, 215], "L": [34, 34, 35, 35, 47, 47, 52, 52, 58, 58, 64, 64, 81, 81, 86, 86, 95, 95, 101, 101, 108, 108, 150, 150, 168, 168, 180, 180, 198, 198]}, "dispersion_cm-1": {"(ζ, 0, 0)": {"ζ = 0": [0, 0, 0, 14, 35, 37, 48, 48, 53, 59, 73, 73, 73, 77, 77, 79, 79, 99, 101, 118, 118, 129, 136, 139, 139, 141, 169, 193, 218, 230], "ζ = 1/4*": [-8, 19, 27, 33, 36, 37, 48, 49, 54, 65, 73, 73, 75, 77, 78, 79, 83, 96, 101, 116, 120, 131, 135, 139, 140, 141, 165, 193, 218, 226], "ζ = 1/2": [-13, 30, 33, 34, 35, 49, 50, 53, 59, 67, 73, 73, 77, 77, 78, 80, 88, 91, 100, 114, 121, 135, 136, 139, 140, 141, 161, 194, 214, 224]}, "(ζ, ζ, 0)": {"ζ = 0": [0, 0, 0, 14, 35, 37, 48, 48, 53, 59, 73, 73, 73, 77, 77, 79, 79, 99, 101, 118, 118, 129, 136, 139, 139, 141, 169, 193, 218, 230], "ζ = 1/3*": [-14, 34, 34, 37, 46, 46, 50, 56, 56, 65, 72, 75, 75, 78, 78, 83, 83, 96, 96, 120, 125, 126, 135, 140, 140, 140, 159, 208, 208, 217], "ζ = 1/2": [-13, 30, 33, 34, 35, 49, 50, 53, 59, 67, 73, 73, 77, 77, 78, 80, 88, 91, 100, 114, 121, 135, 136, 139, 140, 141, 161, 194, 214, 224]}, "(0, 0, ζ)": {"ζ = 0": [0, 0, 0, 14, 37, 48, 48, 49, 53, 53, 59, 73, 73, 77, 77, 79, 79, 99, 99, 118, 118, 129, 136, 139, 139, 169, 193, 193, 198, 230], "ζ = 1/4*": [11, 11, 27, 35, 38, 44, 44, 53, 53, 55, 56, 60, 60, 78, 78, 94, 94, 101, 101, 107, 107, 113, 147, 150, 150, 165, 186, 186, 203, 225], "ζ = 1/2": [29, 29, 29, 29, 40, 40, 44, 44, 53, 53, 53, 53, 85, 85, 90, 90, 90, 90, 102, 102, 102, 102, 157, 157, 168, 168, 169, 169, 215, 215]}}, "density_of_states": {"bin_width_cm-1": 20, "percent_of_modes": [1, 13, 19, 13, 14, 11, 3, 9, 6, 4, 5, 1], "percent_imaginary": 0.4}, "mean_frequency_cm-1": null, "zero_point_energy_meV_per_atom": null, "vibrational_entropy_J_per_K_mol_atoms": null, "isochoric_heat_capacity_J_per_K_mol_atoms": null}, "structure": {"cell": {"a": 7.427, "c": 6.399}, "sites": [["Rb", "2c", "1/3", "2/3", 0.25], ["Mn", "2a", 0, 0, 0], ["Br", "6h", 0.8331, 0.6662, 0.25]], "relaxed_in": "r²SCAN+U+rVV10 (U = 1.7 eV on Mn)", "starting_structure": "a calculated one from the Materials Project"}, "ground_state": {"method": "r²SCAN+U+rVV10", "program": "our DFT code", "energy_above_hull_meV_per_atom": 0, "magnetic_order": "antiferromagnetic"}, "notes_on_the_results": {"notes": ["There are imaginary modes at 2 of the 6 wavevectors that were calculated. The lowest calculated mode is 13i cm⁻¹ at M. It has 81% of its kinetic energy on Br and 17% on Mn, and moves the atoms mostly along c. So the crystal would probably distort at 0 K, unless zero-point motion prevents it. Heat can make such a structure stable, which harmonic phonons can't show.", "The optical frequencies at Γ are without the shift of the longitudinal modes, which takes none above the highest.", "The sums over the modes don't count as values, since they need every mode to be real. With every imaginary mode, which is 0.4% of all, taken as a real one of the same size, the sums over the zone give a mean frequency of 96 cm⁻¹, a zero-point energy of 17.9 meV per atom, and at 298 K an entropy of 48.7 and a heat capacity of 24.4 J/(K·mol of atoms).", "The forces are those of its calculated antiferromagnetic order at 0 K."]}, "run_times": {"this_property": ["Our DFT code, r²SCAN+U+rVV10 single point, 48 runs (spin-polarised): from 12 s (20 atoms, 24 k-points) to 33 s (40 atoms, 12 k-points) on 16 vCPUs (AMD EPYC), summing to 18 min.", "Our DFT code, PBEsol+U single point (20 atoms, 18 k-points, spin-polarised): 12 s on 4 vCPUs (AMD EPYC).", "Our DFT code, PBEsol+U single point (20 atoms, 64 k-points, spin-polarised): 15 s on 16 vCPUs (AMD EPYC).", "Our DFT code, PBEsol+U relaxation (20 atoms, 18 k-points, spin-polarised, 5 steps): 11 s on 16 vCPUs (AMD EPYC).", "Our DFT code, PBEsol+U single point with band energies, 2 runs (20 atoms, 64 k-points, spin-polarised): 15 s (bands at 11 k-points) and 25 s (bands at 48 k-points) on 16 vCPUs (AMD EPYC).", "Our DFT code, PBEsol+U DFPT permittivity and Born charges with their ground state (20 atoms, 18 k-points, further k-points of its own for the field's response, spin-polarised): 46 s on 16 vCPUs (AMD EPYC).", "phonopy, phonon spectrum and thermal properties from given force constants (10 atoms): 2 s on 4 vCPUs (Intel Xeon).", "phonopy, phonon density of states from given force constants (10 atoms): 3 s on 4 vCPUs (Intel Xeon).", "phonopy, phonon dispersion from given force constants (10 atoms): 2 s on 4 vCPUs (Intel Xeon).", "Together these used 5.4 vCPU-hours."]}}